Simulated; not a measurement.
{"formula": "RbSrH2F", "space_group": "P4/mmm", "property": "orbital make-up of the electronic states", "method": {"name": "r²SCAN, with Löwdin's projections of the states", "program": "our DFT code", "known_error": "In our tests on 61 crystals, our DFT code and VASP agreed within 0.05 eV on a centre and 1 point on a share nine times in ten, but another choice of orbitals often changes a share by 10 to 60% of itself, and typically moves a centre by 0.1 eV, or by 0.3 for an early metal's d and 0.7 for a metal's p."}, "notes": ["Our DFT code projects the states on free atoms' orbitals, made orthogonal by Löwdin's method, and our own script averages over energy, so counts and shares are approximate.", "A shell's centre is the mean energy of the middle 80% of its filled states, over all its element's atoms, and its marks are the means around their 10% and 90% points. Its count includes its share of the bonds, so a formally empty shell has one too.", "What a shell has below the lowest energy that is counted, as in the 2s bands of N, O and F, is left out, so its count can be short.", "Energies are from the valence-band top, and states are counted down to −12 eV, or −17 for Rb 4p. A shell may have gaps between its marks, so its centre is a mean and needn't be a level. Weight in a distant band can pull a mark far out, and the centre too.", "The shares of the highest filled and the lowest empty state are means over any states that are degenerate with them. Those within 0.3 eV can differ, since a flatter band nearby can outweigh that state.", "The rest of the states lies in shells that aren't named, such as most elements' outer s, or in no orbital, as between the atoms. Most metals' empty p shells aren't projected on, so their neighbours' counts and shares take in part of that weight.", "The empty d shell of Sr is projected on for the shares, and not for the counts.", "The d shell of Sr is wide enough to take in part of the neighbours' states, so its weight in the filled states can be too high.", "These states are calculated without spin–orbit coupling, which would split Rb 4p.", "The remaining notes are on the crystal's structure and ground state.", "The gap in r²SCAN is typically 20 to 30% too narrow, by our tests."], "values": {"filled_shells": {"Rb 4p": {"electrons_per_atom": 6.0, "centre_eV": -10.6, "lower_mark_eV": -10.6, "upper_mark_eV": -10.5}, "H 1s": {"electrons_per_atom": 1.6, "centre_eV": -0.65, "lower_mark_eV": -1.4, "upper_mark_eV": -0.2}, "F 2p": {"electrons_per_atom": 5.8, "centre_eV": -3.61, "lower_mark_eV": -4.0, "upper_mark_eV": -3.3}}, "shares_within_0.3_eV_of_the_valence_band_top_percent": {"H 1s": 84, "Sr 4d": 6, "F 2p": 1, "the rest": 9}, "shares_within_0.3_eV_of_the_conduction_band_bottom_percent": {"Sr 4d": 77, "H 1s": 2, "the rest": 21}, "shares_of_the_highest_filled_state_percent": {"H 1s": 94, "F 2p": 2, "the rest": 5}, "shares_of_the_lowest_empty_state_percent": {"Sr 4d": 77, "the rest": 23}}, "structure": {"cell": {"a": 4.792, "c": 4.722}, "sites": [["Rb", "1a", 0, 0, 0], ["Sr", "1d", 0.5, 0.5, 0.5], ["H", "2e", 0, 0.5, 0.5], ["F", "1c", 0.5, 0.5, 0]], "relaxed_in": "r²SCAN", "starting_structure": "a calculated one from the Alexandria database"}, "ground_state": {"method": "r²SCAN", "program": "our DFT code", "energy_above_hull_meV_per_atom": 70, "magnetic_order": "none"}, "notes_on_the_results": {"notes": ["The highest energy at which Rb 4p holds most of the states is −10.51 eV, and the next band begins 6.15 eV above that."]}, "run_times": {"this_property": ["Our DFT code, r²SCAN single point with density of states, 2 runs (5 atoms, 6×6×6 k-mesh, 12×12×12 k-mesh for the density of states): 19 to 24 s each on 4 vCPUs (Intel Xeon).", "Of these, the runs added for the analysis of the shells (methods run: r²SCAN) used 96 vCPU-seconds.", "Of these, the runs added for the analysis of the band edges (methods run: r²SCAN) used 76 vCPU-seconds.", "A calculation may also rest on runs that weren't added for it."]}}